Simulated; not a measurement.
{"formula": "CuMoF6", "space_group": "P-1", "property": "effective masses", "method": {"name": "r²SCAN+U without spin–orbit coupling or phonons, as the bare bands' conductivity masses, averaged over each edge's carriers at 300 K", "program": "The DFT code and BoltzTraP2 26.3.1"}, "notes": ["A carrier's mass is the harmonic mean over directions.", "The distance to the next band is the least at one k-point, among the states within 0.1 eV of the edge.", "A density-of-states mass is that of one band with both spins which would hold as many carriers.", "The moments are held in their order, which a real crystal may have lost at 300 K. Another order, even of nearly the same energy, can halve or double a heavy mass.", "These masses can depend strongly on the U, and with the same U two codes differed by a quarter in one of our tests. Real carriers in such a crystal may hop as small polarons, which are left out.", "Coordinates of k are in the reciprocal axes of the conventional cell.", "The remaining notes are on the crystal's structure and ground state.", "The gap in r²SCAN+U may be too narrow, but a U on Mo or W can also open a gap in a crystal that is really a metal.", "r²SCAN+U can choose the wrong magnetic order, or give one to a crystal that really has none.", "With a U, an order of the d orbitals can distort a crystal far more than it really does."], "caution": "Some of these results are doubtful; see the notes after them.", "values": {"electron_mass_mₑ": 11, "electron_masses_by_direction_mₑ": {"at 2° from [101]": 6.3, "at 9° from the normal to the ac plane": 11, "at 10° from [10−1]": 47}, "electron_density_of_states_mass_mₑ": 9.1, "effective_density_of_conduction_states_at_300_K_per_cm3": 6.9e+20, "conduction_bottom_at": "near k = (0.24, 0.46, −0.25)", "distance_to_the_next_conduction_band_of_its_spin_eV": 0.67, "distance_to_the_conduction_bottom_of_the_other_spin_eV": 1.86, "hole_mass_mₑ": 7.0, "hole_masses_by_direction_mₑ": {"at 20° from the normal to the ac plane": 4.5, "at 10° from [111]": 8.9, "at 10° from [10−1]": 11}, "hole_density_of_states_mass_mₑ": 7.3, "effective_density_of_valence_states_at_300_K_per_cm3": 4.9e+20, "valence_top_at": "Γ", "distance_to_the_next_valence_band_of_its_spin_eV": 0.17, "distance_to_the_valence_top_of_the_other_spin_eV": 1.04}, "structure": {"cell": {"a": 4.939, "b": 5.073, "c": 5.444, "alpha": 62.46, "beta": 88.77, "gamma": 61.74}, "sites": [["Cu", "1a", 0, 0, 0], ["Mo", "1f", 0.5, 0, 0.5], ["F", "2i", 0.1238, 0.1222, 0.2602], ["F", "2i", 0.2404, 0.1439, 0.7558], ["F", "2i", 0.4115, 0.4669, 0.2615]], "relaxed_in": "r²SCAN+U (U = 2.7 eV on Mo)", "starting_structure": "a calculated one from the Materials Project"}, "ground_state": {"method": "r²SCAN+U", "program": "dft", "energy_above_hull_meV_per_atom": 0, "magnetic_order": "ferrimagnetic"}, "notes_on_the_results": {"notes": ["HSE06 puts the conduction bottom at zone-boundary point k = (0, 0.5, 0), so the electrons' masses may differ from these.", "HSE06 puts the valence top near k = (0.19, 0.02, −0.26), so the holes' masses may differ from these.", "The gap of these bands, 0.97 eV, is well under HSE06's, 2.18, but HSE06 can overstate the gaps of such compounds, so either may be the nearer.", "The remaining notes are on the crystal's structure and ground state.", "The crystal's relaxation began in space group R-3 with 8 atoms in the primitive cell, and didn't keep that symmetry."], "on_the_method": {"known_error": "We have no test on magnets or on bands as narrow as its electrons' and holes', whose masses depend strongly on the functional and the U, and whose real carriers often hop as small polarons."}}, "run_times": {"this_property": ["r²SCAN+U single point with band energies, 6 runs (8 atoms, 384 k-points, spin-polarised): from 17 s (bands at 1 k-point) to 38 s (bands at 320 k-points) on 16 vCPUs (Intel Xeon), summing to 2.6 min.", "BoltzTraP2, band interpolation and Boltzmann transport (8 atoms, 4 bands, 603 irreducible k-points): 19 s on 4 vCPUs (Intel Xeon).", "Together these used 43 vCPU-minutes."]}}